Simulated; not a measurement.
{"formula": "Tl3OsBr7", "space_group": "P1", "property": "effective masses", "method": {"name": "r²SCAN+rVV10 without spin–orbit coupling or phonons, as the bare bands' conductivity masses, averaged over each edge's carriers at 300 K", "program": "The DFT code and BoltzTraP2 26.3.1"}, "notes": ["A carrier's mass is the harmonic mean over directions.", "The distance to the next band is the least at one k-point, among the states within 0.1 eV of the edge.", "Spin–orbit coupling on its heavy atoms can change the masses markedly.", "The moments are held in their order, which a real crystal may have lost at 300 K. Another order, even of nearly the same energy, can halve or double a heavy mass.", "The remaining notes are on the crystal's structure and ground state.", "Without a U, the gap in r²SCAN+rVV10 of a compound with moments on an open d shell can be several times too narrow.", "The magnetic orders were compared without spin–orbit coupling, which is strong on Os, and can change which is lowest.", "r²SCAN+rVV10 can choose the wrong magnetic order, or give one to a crystal that really has none."], "caution": "Some of these results are doubtful; see the notes after them.", "structure": {"cell": {"a": 6.148, "b": 7.1, "c": 8.258, "alpha": 78.29, "beta": 72.78, "gamma": 77.83}, "sites": [["Tl", "1a", 0, 0, 0], ["Tl", "1a", 0.0531, 0.8658, 0.5559], ["Tl", "1a", 0.5187, 0.4048, 0.772], ["Os", "1a", 0.0265, 0.4382, 0.2769], ["Br", "1a", 0.0902, 0.3587, 0.5739], ["Br", "1a", 0.3134, 0.1473, 0.1857], ["Br", "1a", 0.3301, 0.6374, 0.1778], ["Br", "1a", 0.5368, 0.9479, 0.7818], ["Br", "1a", 0.7227, 0.238, 0.3741], ["Br", "1a", 0.7379, 0.7286, 0.3702], ["Br", "1a", 0.9593, 0.5149, 0.9819]], "relaxed_in": "r²SCAN+rVV10", "starting_structure": "a calculated one from the Alexandria database"}, "values": {"electron_mass_mₑ": 3.5, "electron_masses_by_direction_mₑ": {"at 10° from a": 1.5, "at 4° from [01−1]": 8.1, "at 14° from [1−1−1]": 13}, "electron_density_of_states_mass_mₑ": 3.7, "effective_density_of_conduction_states_at_300_K_per_cm3": 1.8e+20, "distance_to_the_next_conduction_band_of_its_spin_eV": 0.07, "hole_mass_mₑ": 5.1, "hole_masses_by_direction_mₑ": {"at 21° from the normal to the bc plane": 3.6, "at 24° from b": 4.7, "at 18° from [1−11]": 10}, "hole_density_of_states_mass_mₑ": 6.5, "effective_density_of_valence_states_at_300_K_per_cm3": 4.2e+20, "distance_to_the_next_valence_band_of_its_spin_eV": 0.29}, "ground_state": {"method": "r²SCAN+rVV10", "program": "dft", "energy_above_hull_meV_per_atom": 53, "magnetic_order": "antiferromagnetic"}, "notes_on_the_results": {"notes": ["The gap of these bands, 0.33 eV, is well under HSE06's, 1.29, so their edges may be other states than the real ones, or have other shapes.", "The magnetic cell is twice as large as the crystal's primitive cell. That folds the bands, so the next band can be the same one, brought from another wavevector.", "The remaining notes are on the crystal's structure and ground state.", "The crystal's relaxation began in space group Cm with 11 atoms in the primitive cell, and didn't keep that symmetry."], "on_the_method": {"known_error": "We have no test on magnets or on bands as narrow as its electrons' and holes', whose masses depend strongly on the functional, and whose real carriers often hop as small polarons."}}, "run_times": {"this_property": ["r²SCAN+rVV10 single point with band energies, 6 runs (22 atoms, 64 k-points, spin-polarised): from 35 s (bands at 1 k-point) to 8.0 min (bands at 320 k-points) on 16 vCPUs, summing to 22 min.", "BoltzTraP2, band interpolation and Boltzmann transport (22 atoms, 8 bands, 558 irreducible k-points): 4 s on 4 vCPUs (AMD EPYC).", "Together these used 5.8 vCPU-hours."]}}